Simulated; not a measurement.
{"formula": "MgFeSn2O6", "space_group": "P1", "property": "magnetic ground state among collinear orders", "method": {"name": "r²SCAN+U (U = 2.5 eV on Fe)", "program": "dft", "known_error": "On oxides and halides with a U in our tests, it told rightly whether a magnet has a net moment or is an antiferromagnet in 158 of 184, missed measured ordered moments by 0.3 μB on average, and gave an order to 10 of 11 that really have none. Its competing phases and elements may have used one too. Put on one zero, their energies agreed within 0.13 meV per atom in nine of ten, but about one magnetic run in fifty ended in another state."}, "notes": ["The moments are spins alone, and a site's is that within a sphere whose radius is about 0.4 of its atom's shortest bond.", "A label such as O1 counts that element's sites, in the structure's order.", "The values with spin–orbit coupling rest on a further run, with no atom moved and the spins started along c. All the others leave it out.", "In our tests on oxides, the gap in r²SCAN with a U missed measured ones by 0.5 eV on average, and was about as often too wide as too narrow.", "With a U, an order of the d orbitals can distort a crystal far more than it really does."], "caution": "Some of these results are doubtful; see the notes after them.", "structure": {"cell": {"a": 5.282, "b": 5.307, "c": 5.604, "alpha": 91.1, "beta": 117.22, "gamma": 119.67}, "sites": [["Mg", "1a", 0, 0, 0], ["Fe", "1a", 0.4304, 0.7117, 0.1499], ["Sn", "1a", 0.0122, 0.502, 0.5197], ["Sn", "1a", 0.4173, 0.2048, 0.6265], ["O", "1a", 0.203, 0.794, 0.3222], ["O", "1a", 0.2095, 0.9077, 0.8096], ["O", "1a", 0.509, 0.5988, 0.818], ["O", "1a", 0.5222, 0.3908, 0.3256], ["O", "1a", 0.8978, 0.294, 0.8095], ["O", "1a", 0.9319, 0.1187, 0.3252]], "relaxed_in": "r²SCAN+U (U = 2.5 eV on Fe)", "starting_structure": "a calculated one, made by putting other elements into a structure from the Materials Project or the Crystallography Open Database and relaxing it with the learned potential PET-OMat"}, "values": {"magnetic_order": "antiferromagnetic", "kind_of_order_is_decided_in_this_method": true, "net_moment_μB_per_formula_unit": 0.0, "site_moments_μB": {"Fe": [3.42, -3.42], "O1": [0.04, -0.04]}, "with_spin_orbit": {"sizes_of_spin_moments_μB": {"Fe": 3.42}}, "without_it_on_the_same_k_points": {"sizes_of_spin_moments_μB": {"Fe": 3.42}}, "list_of_orders": [{"order": "the ground state's order (spins opposed in none of the Fe–Fe pairs at 5.28 Å, none at 5.31 Å, all at 5.61 Å and all at 5.68 Å)", "energy_meV_per_magnetic_atom": -0.7}, {"order": "spins opposed in none of the Fe–Fe pairs at 5.28 Å, all at 5.31 Å, half at 5.61 Å and all at 5.68 Å", "energy_meV_per_magnetic_atom": -0.6}, {"order": "spins opposed in all of the Fe–Fe pairs at 5.28 Å, half at 5.31 Å, all at 5.61 Å and none at 5.68 Å", "energy_meV_per_magnetic_atom": -0.2}, {"order": "spins opposed in all of the Fe–Fe pairs at 5.28 Å, half at 5.31 Å, half at 5.61 Å and none at 5.68 Å", "energy_meV_per_magnetic_atom": -0.2}, {"order": "parallel spins", "energy_meV_per_magnetic_atom": 0}]}, "ground_state": {"method": "r²SCAN+U", "program": "dft", "energy_above_hull_meV_per_atom": 19}, "notes_on_the_results": {"notes": ["By their coarse meshes of k-points, the list's energies can be several meV off.", "The lowest orders that were compared lie within 1 meV per magnetic atom of each other, so in this method the crystal would order only below about 10 K, if at all, unless other pairs of spins couple more strongly.", "The crystal's relaxation began in space group R3 with 10 atoms in the primitive cell, and didn't keep that symmetry.", "The lowest calculated mixture of competing phases rests on the fitted energy of Fe, with which that metal's compounds are usually off by 0.1 eV for each of its atoms, and seldom by over 0.3. Alloys and other metal-rich compounds of Fe are left out in r²SCAN+U, and one of them might lower the mixture.", "Spins are parallel out to 5.31 Å, and opposed in all of the Fe–Fe pairs at 5.61 Å and in all at 5.68 Å. The spins form alternating (001) layers, 4.7 Å apart.", "This is the lowest state found from nine collinear starts. The list's distances and energies, per Fe, are from rougher runs with fewer k-points, on the structure relaxed from parallel spins. With the full k-points, and relaxed only where that promised a gain, this state lies 0.7 meV per Fe below parallel spins. Relaxing this order promised next to no gain, so its structure is the one to which the parallel start relaxed. The list leaves out further states, from −0.2 up.", "The electrons with a U may settle in several states, and this is the lowest that a search found in this cell. The orbitals with a U have less symmetry than the starting structure, and the atoms were free to follow. A run that starts from free atoms' orbitals, with high parallel spins, ends instead in a metal. That lies 75 meV per atom above the lowest state that a search of the orbitals finds, with both on a starting guess that a learned potential had relaxed and DFT hadn't."]}}